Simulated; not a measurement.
{"formula": "Ag2InSbS4", "space_group": "Pmn2_1", "property": "surface energy and band edges", "of": {"face": "(1 0 0)", "termination": "Ag, with S at 0.28 Å beneath it as cut"}, "method": {"name": "r²SCAN+rVV10 on a slab, with HSE06 for the band edges that are marked so", "program": "dft", "known_error": "In our tests on ten faces, ionisation energies were on average 0.4 eV off in HSE06 and 0.8 in r²SCAN, and up to 1.1 and 1.7 too low (MgO), and seven faces' affinities 0.3 and 0.4 eV off on average, and up to 0.9 and 1.2; the surface energy is untested."}, "notes": ["The band edges are the crystal's own, and leave out the face's states in the gap.", "The cut isn't flat, but goes round some atoms.", "The cut breaks 9.9 Ag–S (2.55 to 2.60 Å) and 4.9 Sb–S (2.64 Å) bonds per nm², for the two new faces together.", "The slab is bare and stoichiometric. A learned potential (PET-OMat) chose its cut and starting positions, from which r²SCAN+rVV10 relaxed it, with its middle held. A reconstruction may have been missed.", "The values leave out spin–orbit coupling.", "The remaining notes are on the crystal's structure and ground state.", "r²SCAN+rVV10 puts Cu's and Ag's filled d levels too high, so such a compound's gap is typically 0.6 to 1.1 eV too narrow, and can close."], "caution": "Some of these results are doubtful; see the notes after them.", "values": {"surface_energy_J_per_m2": 0.59, "ionisation_energy_eV": 6.71, "electron_affinity_eV": 5.34, "ionisation_energy_hse06_eV": 7.19, "electron_affinity_hse06_eV": 5.2, "gap_at_face_eV": 1.1, "filled_surface_states_above_valence_top_eV": 0.27, "tensile_surface_stress_averaged_over_directions_N_per_m": -1.0, "outer_atoms_move_out_from_slab_middle_A": {"Ag": -1.06}}, "structure": {"cell": {"a": 9.41, "b": 6.481, "c": 6.256}, "sites": [["Ag", "4b", 0.2433, 0.1893, 0], ["In", "2a", 0, 0.3536, 0.4957], ["Sb", "2a", 0, 0.7341, 0.0232], ["S", "2a", 0, 0.3559, 0.0919], ["S", "2a", 0, 0.7183, 0.625], ["S", "4b", 0.2269, 0.1987, 0.5927]], "relaxed_in": "r²SCAN+rVV10", "starting_structure": "a calculated one from the Alexandria database", "slab": {"atoms": 96, "thickness_A": 28.2, "surface_cell": {"a": 6.48, "b": 12.51, "gamma": 90.0}}}, "ground_state": {"method": "r²SCAN+rVV10", "program": "dft", "energy_above_hull_meV_per_atom": 71, "magnetic_order": "none"}, "notes_on_the_results": {"notes": ["Relaxing moves Ag atoms by up to 1.5 Å, so the values are of a face that has rearranged, and may no longer end as it was cut.", "Another cut of this face, which the learned potential puts about as low or lower, wasn't calculated to the end or failed a check."]}, "run_times": {"this_property": ["The learned potential PET-OMat, first guess at the structure, which DFT may not use (16 atoms): 9 s on 4 vCPUs (AMD EPYC).", "The learned potential PET-OMat, screening and relaxations of candidate slabs, 3 runs (at most 128 atoms): from 86 s (1 face) to 6.7 min (12 faces) on 16 vCPUs (AMD EPYC), summing to 9.7 min.", "r²SCAN+rVV10 relaxation in a fixed cell, 8 runs (cell with vacuum): from 16 s (32 atoms, 6 k-points, 7 steps) to 68 s (96 atoms, 6 k-points, 5 steps) on 16 vCPUs, summing to 6.0 min.", "r²SCAN+rVV10 single point, 15 runs: from 7 s (32 atoms, 24 k-points) to 3.3 min (96 atoms, 45 k-points, cell with vacuum) on 16 vCPUs, summing to 15 min.", "r²SCAN+rVV10 single point, 3 runs: from 22 s (16 atoms, 48 k-points) to 39 s (32 atoms, 4 k-points, cell with vacuum) on 4 vCPUs (Intel Xeon), summing to 84 s.", "r²SCAN+rVV10 single point with band energies, 4 runs (bands at 14 k-points, cell with vacuum): from 32 s (48 atoms, 12 k-points) to 6.5 min (96 atoms, 8 k-points) on 16 vCPUs, summing to 11 min.", "r²SCAN+rVV10 single point with band energies, 2 runs (16 atoms, bands at 1 k-point): 25 s (24 k-points) and 38 s (54 k-points) on 4 vCPUs (Intel Xeon).", "HSE06 single point with band energies (16 atoms, 54 k-points, bands at 9 k-points): 90 s on 16 vCPUs (Intel Xeon).", "HSE06 single point, 2 runs (cell with vacuum): 33 s (32 atoms, 4 k-points) and 65 s (64 atoms, 2 k-points) on 16 vCPUs (AMD EPYC).", "Together these used 12 vCPU-hours.", "These runs were for 5 cuts of its faces together."]}}